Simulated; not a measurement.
{"formula": "TiRhPdIn", "space_group": "I-4m2", "property": "orbital make-up of the electronic states", "method": {"name": "r²SCAN, with Löwdin's projections of the states", "program": "our DFT code", "known_error": "In our tests on 61 crystals, our DFT code and VASP agreed within 0.05 eV on a centre and 1 point on a share nine times in ten, but another choice of orbitals often changes a share by 10 to 60% of itself, and typically moves a centre by 0.1 eV, or by 0.3 for an early metal's d and 0.7 for a metal's p."}, "notes": ["Our DFT code projects the states on free atoms' orbitals, made orthogonal by Löwdin's method, and our own script averages over energy, so counts and shares are approximate.", "A shell's centre is the mean energy of the middle 80% of its filled states, over all its element's atoms, and its marks are the means around their 10% and 90% points. Its count includes its share of the bonds, so a formally empty shell has one too.", "Energies are from the Fermi level, and states are counted down to −12 eV, or −17 for Ti 3d, In 5s and In 5p. A shell may have gaps between its marks, so its centre is a mean and needn't be a level. Weight in a distant band can pull a mark far out, and the centre too.", "Densities of states are of both spins, and are converged to about 5%, except beside narrow peaks and in dips. Those at the Fermi level are averaged over about 0.1 eV, so beside a steep edge they take in its tail.", "The rest of the states lies in shells that aren't named, such as most elements' outer s, or in no orbital, as between the atoms. Most metals' empty p shells aren't projected on, so their neighbours' counts and shares take in part of that weight.", "These states are calculated without spin–orbit coupling, which would split In 5p."], "values": {"filled_shells": {"Ti 3d": {"electrons_per_atom": 2.7, "centre_eV": -2.35, "lower_mark_eV": -5.1, "upper_mark_eV": -0.4}, "Rh 4d": {"electrons_per_atom": 8.4, "centre_eV": -2.84, "lower_mark_eV": -4.7, "upper_mark_eV": -1.6}, "Pd 4d": {"electrons_per_atom": 9.2, "centre_eV": -3.94, "lower_mark_eV": -5.1, "upper_mark_eV": -2.2}, "In 5s": {"electrons_per_atom": 1.1, "centre_eV": -6.77, "lower_mark_eV": -8.4, "upper_mark_eV": -2.1}, "In 5p": {"electrons_per_atom": 2.4, "centre_eV": -3.54, "lower_mark_eV": -5.8, "upper_mark_eV": -0.8}}, "states_at_the_fermi_level_per_eV_per_atom": 0.25, "mean_states_per_eV_per_atom_in_ranges_from_the_fermi_level": {"−1.5 to 0 eV": 0.44, "−0.3 to 0 eV": 0.36, "0 to 0.3 eV": 0.76, "0 to 1.5 eV": 1.08}, "shares_at_the_fermi_level_percent": {"Ti 3d": 45, "Rh 4d": 18, "In 5p": 16, "Pd 4d": 13, "the rest": 7}, "states_at_the_fermi_level_per_eV_per_atom_of_its_element": {"Ti 3d": 0.46, "Rh 4d": 0.18, "Pd 4d": 0.13, "In 5s": 0.004, "In 5p": 0.16}}, "structure": {"cell": {"a": 4.136, "c": 7.397}, "sites": [["Ti", "2a", 0, 0, 0], ["Rh", "2c", 0, 0.5, 0.25], ["Pd", "2d", 0, 0.5, 0.75], ["In", "2b", 0, 0, 0.5]], "relaxed_in": "r²SCAN", "starting_structure": "a calculated one from the Alexandria database"}, "ground_state": {"method": "r²SCAN", "program": "our DFT code", "energy_above_hull_meV_per_atom": 23, "magnetic_order": "none"}, "notes_on_the_results": {"notes": ["Within 1.5 eV of the Fermi level the density of states, per eV and atom and averaged over about 0.1 eV, is highest (2.10) at +1.00 eV. It stays above half of that from +0.83 to +1.43 eV. Within 1.5 eV of the Fermi level it is lowest (0.24) at +0.05 eV."]}, "run_times": {"this_property": ["Our DFT code, r²SCAN single point with density of states (4 atoms, 10×10×10 k-mesh, 18×18×18 k-mesh for the density of states): 42 s on 4 vCPUs (AMD EPYC)."]}}